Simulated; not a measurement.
{"series": "on α-cristobalite SiO₂(101) with 4.9 single silanols per nm²: first NbCl₅ binds at O–H and loses Cl as HCl; and in this step HY replaces the grafted group's Cl with Y, releasing HCl", "what_changes": "the molecule HY", "about": "These values are gathered from the members' own records, and the series may have further members that aren't given here. A pair of members is compared in the methods that have both. The methods disagree on it if two put it in opposite orders, each by more than any stated margin, and it's otherwise too close to tell if one is within that margin. Signs are counted likewise. A percentage is null where the mean size is within the margin. Agreement between methods doesn't show that they're right.", "quantities": [{"quantity": "the barrier from the lowest earlier minimum on the surface to the saddle, in eV", "methods_and_checks": ["Plane-wave PAW DFT on slabs in VASP 6.6.1, with no zero-point terms. A learned potential proposed the structures, r²SCAN+rVV10 converged them, and any other method is a single point on those. This sort of step missed our check against measurements. Against 4 measured apparent activation energies, of silanes with silica's OH and of water with Al–CH₃, with zero-point terms added, r²SCAN+rVV10 was off by 0.27 eV on average (31% of their mean size), and too low in 2. On the same structures the error was 0.26 eV (30%) in HSE06-D3(BJ), 0.28 eV (33%) in rev-vdW-DF2, 0.48 eV (56%) in RPBE. Of 5 differences over 0.3 eV between those cases, r²SCAN+rVV10 had the right sign in 3, and was off by 0.45 eV (55%) on average. One reference was measured in supercritical CO₂, and one is our slope through two measured rates. No barrier of a metal precursor, or on a nitride, was checked. As a rough test of energies, one molecule's ligand exchanges in r²SCAN+rVV10 released this share of a whole cycle's measured heat, which includes the film's condensation: 72% for Al₂O₃. These checks, and any counts of repeated searches, are from calculations in our DFT code, another code. On our DFT code's structures for 81 cases, VASP's barriers and energies differed from that code's by a mean 0.016 eV in r²SCAN+rVV10 (1.4% of their mean size), by 0.009 eV or less in HSE06-D3(BJ) and RPBE (under 1%), and by 0.031 eV in rev-vdW-DF2 (3%). In the 38 quickest of 64 cases that were repeated whole, r²SCAN+rVV10's values differed by a median 0.013 eV (1%). But three of those searches ended with another path or site, and had values up to fourfold, or 1.5 eV, apart. RPBE has no dispersion term, so can put a state that dispersion binds, as it does a large adsorbed molecule, far too high. The methods' agreement is therefore also counted without it. A value “on a cluster” is a hybrid's on the slab, corrected to the named method on a cluster that is cut from it, and so isn't independent of that hybrid's."], "members": [{"member": "H₂O", "note": "Its own record lists a doubt.", "r²SCAN+rVV10": 0.9, "CCSD(T) on a cluster": 1.02, "HSE06-D3(BJ)": 0.92, "rev-vdW-DF2": 0.85, "RPBE": 0.87, "ωB97M-V on a cluster": 0.95}, {"member": "NH₃", "r²SCAN+rVV10": 1.52, "CCSD(T) on a cluster": 1.62, "HSE06-D3(BJ)": 1.55, "rev-vdW-DF2": 1.47, "RPBE": 1.52, "ωB97M-V on a cluster": 1.6}], "agreement": {"margin": 0.03, "all methods but CCSD(T) on a cluster and RPBE and ωB97M-V on a cluster": {"on_each_member's_sign": {"agree": 2, "disagree": 0}, "on_each_pair's_order": {"agree": 1, "disagree": 0}}, "all methods": {"on_each_member's_sign": {"agree": 2, "disagree": 0}, "on_each_pair's_order": {"agree": 1, "disagree": 0}}, "HSE06-D3(BJ) against r²SCAN+rVV10": {"on_each_member's_sign": {"agree": 2, "disagree": 0}, "on_each_pair's_order": {"agree": 1, "disagree": 0}, "mean_difference": 0.025, "mean_absolute_difference_as_percent_of_the_mean_size": 2.1, "mean_absolute_difference_in_changes_between_members_as_percent_of_their_mean_size": 1.6}, "rev-vdW-DF2 against r²SCAN+rVV10": {"on_each_member's_sign": {"agree": 2, "disagree": 0}, "on_each_pair's_order": {"agree": 1, "disagree": 0}, "mean_difference": -0.05, "mean_absolute_difference_as_percent_of_the_mean_size": 4.1, "mean_absolute_difference_in_changes_between_members_as_percent_of_their_mean_size": 0.0}, "CCSD(T) on a cluster against r²SCAN+rVV10": {"on_each_member's_sign": {"agree": 2, "disagree": 0}, "on_each_pair's_order": {"agree": 1, "disagree": 0}, "mean_difference": 0.11, "mean_absolute_difference_as_percent_of_the_mean_size": 9.1, "mean_absolute_difference_in_changes_between_members_as_percent_of_their_mean_size": 3.2}, "RPBE against r²SCAN+rVV10": {"on_each_member's_sign": {"agree": 2, "disagree": 0}, "on_each_pair's_order": {"agree": 1, "disagree": 0}, "mean_difference": -0.015, "mean_absolute_difference_as_percent_of_the_mean_size": 1.2, "mean_absolute_difference_in_changes_between_members_as_percent_of_their_mean_size": 4.8}, "ωB97M-V on a cluster against r²SCAN+rVV10": {"on_each_member's_sign": {"agree": 2, "disagree": 0}, "on_each_pair's_order": {"agree": 1, "disagree": 0}, "mean_difference": 0.065, "mean_absolute_difference_as_percent_of_the_mean_size": 5.4, "mean_absolute_difference_in_changes_between_members_as_percent_of_their_mean_size": 4.8}}}, {"quantity": "the largest rise on the whole way from the reactants to the products, any desorption included, in eV", "methods_and_checks": ["Plane-wave PAW DFT on slabs in VASP 6.6.1, with no zero-point terms. A learned potential proposed the structures, r²SCAN+rVV10 converged them, and any other method is a single point on those. This sort of step missed our check against measurements. Against 4 measured apparent activation energies, of silanes with silica's OH and of water with Al–CH₃, with zero-point terms added, r²SCAN+rVV10 was off by 0.27 eV on average (31% of their mean size), and too low in 2. On the same structures the error was 0.26 eV (30%) in HSE06-D3(BJ), 0.28 eV (33%) in rev-vdW-DF2, 0.48 eV (56%) in RPBE. Of 5 differences over 0.3 eV between those cases, r²SCAN+rVV10 had the right sign in 3, and was off by 0.45 eV (55%) on average. One reference was measured in supercritical CO₂, and one is our slope through two measured rates. No barrier of a metal precursor, or on a nitride, was checked. As a rough test of energies, one molecule's ligand exchanges in r²SCAN+rVV10 released this share of a whole cycle's measured heat, which includes the film's condensation: 72% for Al₂O₃. These checks, and any counts of repeated searches, are from calculations in our DFT code, another code. On our DFT code's structures for 81 cases, VASP's barriers and energies differed from that code's by a mean 0.016 eV in r²SCAN+rVV10 (1.4% of their mean size), by 0.009 eV or less in HSE06-D3(BJ) and RPBE (under 1%), and by 0.031 eV in rev-vdW-DF2 (3%). In the 38 quickest of 64 cases that were repeated whole, r²SCAN+rVV10's values differed by a median 0.013 eV (1%). But three of those searches ended with another path or site, and had values up to fourfold, or 1.5 eV, apart. RPBE has no dispersion term, so can put a state that dispersion binds, as it does a large adsorbed molecule, far too high. The methods' agreement is therefore also counted without it. A value “on a cluster” is a hybrid's on the slab, corrected to the named method on a cluster that is cut from it, and so isn't independent of that hybrid's."], "members": [{"member": "H₂O", "note": "Its own record lists a doubt.", "r²SCAN+rVV10": 0.9, "CCSD(T) on a cluster": 1.02, "HSE06-D3(BJ)": 0.92, "rev-vdW-DF2": 0.85, "RPBE": 0.87, "ωB97M-V on a cluster": 0.95}, {"member": "NH₃", "r²SCAN+rVV10": 1.91, "CCSD(T) on a cluster": 1.77, "HSE06-D3(BJ)": 1.85, "rev-vdW-DF2": 1.78, "RPBE": 1.52, "ωB97M-V on a cluster": 1.8}], "agreement": {"margin": 0.03, "all methods but CCSD(T) on a cluster and RPBE and ωB97M-V on a cluster": {"on_each_member's_sign": {"agree": 2, "disagree": 0}, "on_each_pair's_order": {"agree": 1, "disagree": 0}}, "all methods": {"on_each_member's_sign": {"agree": 2, "disagree": 0}, "on_each_pair's_order": {"agree": 1, "disagree": 0}}, "HSE06-D3(BJ) against r²SCAN+rVV10": {"on_each_member's_sign": {"agree": 2, "disagree": 0}, "on_each_pair's_order": {"agree": 1, "disagree": 0}, "mean_difference": -0.02, "mean_absolute_difference_as_percent_of_the_mean_size": 2.8, "mean_absolute_difference_in_changes_between_members_as_percent_of_their_mean_size": 7.9}, "rev-vdW-DF2 against r²SCAN+rVV10": {"on_each_member's_sign": {"agree": 2, "disagree": 0}, "on_each_pair's_order": {"agree": 1, "disagree": 0}, "mean_difference": -0.09, "mean_absolute_difference_as_percent_of_the_mean_size": 6.4, "mean_absolute_difference_in_changes_between_members_as_percent_of_their_mean_size": 7.9}, "CCSD(T) on a cluster against r²SCAN+rVV10": {"on_each_member's_sign": {"agree": 2, "disagree": 0}, "on_each_pair's_order": {"agree": 1, "disagree": 0}, "mean_difference": -0.01, "mean_absolute_difference_as_percent_of_the_mean_size": 9.3, "mean_absolute_difference_in_changes_between_members_as_percent_of_their_mean_size": 25.7}, "RPBE against r²SCAN+rVV10": {"on_each_member's_sign": {"agree": 2, "disagree": 0}, "on_each_pair's_order": {"agree": 1, "disagree": 0}, "mean_difference": -0.21, "mean_absolute_difference_as_percent_of_the_mean_size": 14.9, "mean_absolute_difference_in_changes_between_members_as_percent_of_their_mean_size": 35.6}, "ωB97M-V on a cluster against r²SCAN+rVV10": {"on_each_member's_sign": {"agree": 2, "disagree": 0}, "on_each_pair's_order": {"agree": 1, "disagree": 0}, "mean_difference": -0.03, "mean_absolute_difference_as_percent_of_the_mean_size": 5.7, "mean_absolute_difference_in_changes_between_members_as_percent_of_their_mean_size": 15.8}}}, {"quantity": "the saddle's energy from the gas, in eV", "methods_and_checks": ["Plane-wave PAW DFT on slabs in VASP 6.6.1, with no zero-point terms. A learned potential proposed the structures, r²SCAN+rVV10 converged them, and any other method is a single point on those. This sort of step missed our check against measurements. Against 4 measured apparent activation energies, of silanes with silica's OH and of water with Al–CH₃, with zero-point terms added, r²SCAN+rVV10 was off by 0.27 eV on average (31% of their mean size), and too low in 2. On the same structures the error was 0.26 eV (30%) in HSE06-D3(BJ), 0.28 eV (33%) in rev-vdW-DF2, 0.48 eV (56%) in RPBE. Of 5 differences over 0.3 eV between those cases, r²SCAN+rVV10 had the right sign in 3, and was off by 0.45 eV (55%) on average. One reference was measured in supercritical CO₂, and one is our slope through two measured rates. No barrier of a metal precursor, or on a nitride, was checked. As a rough test of energies, one molecule's ligand exchanges in r²SCAN+rVV10 released this share of a whole cycle's measured heat, which includes the film's condensation: 72% for Al₂O₃. These checks, and any counts of repeated searches, are from calculations in our DFT code, another code. On our DFT code's structures for 81 cases, VASP's barriers and energies differed from that code's by a mean 0.016 eV in r²SCAN+rVV10 (1.4% of their mean size), by 0.009 eV or less in HSE06-D3(BJ) and RPBE (under 1%), and by 0.031 eV in rev-vdW-DF2 (3%). In the 38 quickest of 64 cases that were repeated whole, r²SCAN+rVV10's values differed by a median 0.013 eV (1%). But three of those searches ended with another path or site, and had values up to fourfold, or 1.5 eV, apart. RPBE has no dispersion term, so can put a state that dispersion binds, as it does a large adsorbed molecule, far too high. The methods' agreement is therefore also counted without it. A value “on a cluster” is a hybrid's on the slab, corrected to the named method on a cluster that is cut from it, and so isn't independent of that hybrid's."], "members": [{"member": "H₂O", "note": "Its own record lists a doubt.", "r²SCAN+rVV10": -0.27, "CCSD(T) on a cluster": -0.09, "HSE06-D3(BJ)": -0.23, "rev-vdW-DF2": -0.21, "RPBE": 0.05, "ωB97M-V on a cluster": -0.17}, {"member": "NH₃", "r²SCAN+rVV10": 0.08, "CCSD(T) on a cluster": 0.18, "HSE06-D3(BJ)": 0.06, "rev-vdW-DF2": 0.11, "RPBE": 0.42, "ωB97M-V on a cluster": 0.16}], "agreement": {"margin": 0.03, "all methods but CCSD(T) on a cluster and RPBE and ωB97M-V on a cluster": {"on_each_member's_sign": {"agree": 2, "disagree": 0}, "on_each_pair's_order": {"agree": 1, "disagree": 0}}, "all methods": {"on_each_member's_sign": {"agree": 1, "disagree": 1}, "on_each_pair's_order": {"agree": 1, "disagree": 0}}, "HSE06-D3(BJ) against r²SCAN+rVV10": {"on_each_member's_sign": {"agree": 2, "disagree": 0}, "on_each_pair's_order": {"agree": 1, "disagree": 0}, "mean_difference": 0.01, "mean_absolute_difference_as_percent_of_the_mean_size": 17.1, "mean_absolute_difference_in_changes_between_members_as_percent_of_their_mean_size": 17.1}, "rev-vdW-DF2 against r²SCAN+rVV10": {"on_each_member's_sign": {"agree": 2, "disagree": 0}, "on_each_pair's_order": {"agree": 1, "disagree": 0}, "mean_difference": 0.045, "mean_absolute_difference_as_percent_of_the_mean_size": 25.7, "mean_absolute_difference_in_changes_between_members_as_percent_of_their_mean_size": 8.6}, "CCSD(T) on a cluster against r²SCAN+rVV10": {"on_each_member's_sign": {"agree": 2, "disagree": 0}, "on_each_pair's_order": {"agree": 1, "disagree": 0}, "mean_difference": 0.14, "mean_absolute_difference_as_percent_of_the_mean_size": 80.0, "mean_absolute_difference_in_changes_between_members_as_percent_of_their_mean_size": 22.9}, "RPBE against r²SCAN+rVV10": {"on_each_member's_sign": {"agree": 1, "disagree": 1}, "on_each_pair's_order": {"agree": 1, "disagree": 0}, "mean_difference": 0.33, "mean_absolute_difference_as_percent_of_the_mean_size": 188.6, "mean_absolute_difference_in_changes_between_members_as_percent_of_their_mean_size": 5.7}, "ωB97M-V on a cluster against r²SCAN+rVV10": {"on_each_member's_sign": {"agree": 2, "disagree": 0}, "on_each_pair's_order": {"agree": 1, "disagree": 0}, "mean_difference": 0.09, "mean_absolute_difference_as_percent_of_the_mean_size": 51.4, "mean_absolute_difference_in_changes_between_members_as_percent_of_their_mean_size": 5.7}}}, {"quantity": "the adsorption energy, in eV", "methods_and_checks": ["Plane-wave PAW DFT on slabs in VASP 6.6.1, with no zero-point terms. A learned potential proposed the structures, r²SCAN+rVV10 converged them, and any other method is a single point on those. This sort of step missed our check against measurements. Against 4 measured apparent activation energies, of silanes with silica's OH and of water with Al–CH₃, with zero-point terms added, r²SCAN+rVV10 was off by 0.27 eV on average (31% of their mean size), and too low in 2. On the same structures the error was 0.26 eV (30%) in HSE06-D3(BJ), 0.28 eV (33%) in rev-vdW-DF2, 0.48 eV (56%) in RPBE. Of 5 differences over 0.3 eV between those cases, r²SCAN+rVV10 had the right sign in 3, and was off by 0.45 eV (55%) on average. One reference was measured in supercritical CO₂, and one is our slope through two measured rates. No barrier of a metal precursor, or on a nitride, was checked. As a rough test of energies, one molecule's ligand exchanges in r²SCAN+rVV10 released this share of a whole cycle's measured heat, which includes the film's condensation: 72% for Al₂O₃. These checks, and any counts of repeated searches, are from calculations in our DFT code, another code. On our DFT code's structures for 81 cases, VASP's barriers and energies differed from that code's by a mean 0.016 eV in r²SCAN+rVV10 (1.4% of their mean size), by 0.009 eV or less in HSE06-D3(BJ) and RPBE (under 1%), and by 0.031 eV in rev-vdW-DF2 (3%). In the 38 quickest of 64 cases that were repeated whole, r²SCAN+rVV10's values differed by a median 0.013 eV (1%). But three of those searches ended with another path or site, and had values up to fourfold, or 1.5 eV, apart. RPBE has no dispersion term, so can put a state that dispersion binds, as it does a large adsorbed molecule, far too high. The methods' agreement is therefore also counted without it. A value “on a cluster” is a hybrid's on the slab, corrected to the named method on a cluster that is cut from it, and so isn't independent of that hybrid's."], "members": [{"member": "H₂O", "note": "Its own record lists a doubt. In its adsorbed state a bond of the surface's own has already changed.", "r²SCAN+rVV10": -1.17, "CCSD(T) on a cluster": -1.1, "HSE06-D3(BJ)": -1.15, "rev-vdW-DF2": -1.06, "RPBE": -0.83, "ωB97M-V on a cluster": -1.13}, {"member": "NH₃", "note": "In its adsorbed state a bond of the surface's own has already changed.", "r²SCAN+rVV10": -1.44, "CCSD(T) on a cluster": -1.44, "HSE06-D3(BJ)": -1.49, "rev-vdW-DF2": -1.35, "RPBE": -1.1, "ωB97M-V on a cluster": -1.44}], "agreement": {"margin": 0.03, "all methods but CCSD(T) on a cluster and RPBE and ωB97M-V on a cluster": {"on_each_member's_sign": {"agree": 2, "disagree": 0}, "on_each_pair's_order": {"agree": 1, "disagree": 0}}, "all methods": {"on_each_member's_sign": {"agree": 2, "disagree": 0}, "on_each_pair's_order": {"agree": 1, "disagree": 0}}, "HSE06-D3(BJ) against r²SCAN+rVV10": {"on_each_member's_sign": {"agree": 2, "disagree": 0}, "on_each_pair's_order": {"agree": 1, "disagree": 0}, "mean_difference": -0.015, "mean_absolute_difference_as_percent_of_the_mean_size": 2.7, "mean_absolute_difference_in_changes_between_members_as_percent_of_their_mean_size": 25.9}, "rev-vdW-DF2 against r²SCAN+rVV10": {"on_each_member's_sign": {"agree": 2, "disagree": 0}, "on_each_pair's_order": {"agree": 1, "disagree": 0}, "mean_difference": 0.1, "mean_absolute_difference_as_percent_of_the_mean_size": 7.7, "mean_absolute_difference_in_changes_between_members_as_percent_of_their_mean_size": 7.4}, "CCSD(T) on a cluster against r²SCAN+rVV10": {"on_each_member's_sign": {"agree": 2, "disagree": 0}, "on_each_pair's_order": {"agree": 1, "disagree": 0}, "mean_difference": 0.035, "mean_absolute_difference_as_percent_of_the_mean_size": 2.7, "mean_absolute_difference_in_changes_between_members_as_percent_of_their_mean_size": 25.9}, "RPBE against r²SCAN+rVV10": {"on_each_member's_sign": {"agree": 2, "disagree": 0}, "on_each_pair's_order": {"agree": 1, "disagree": 0}, "mean_difference": 0.34, "mean_absolute_difference_as_percent_of_the_mean_size": 26.1, "mean_absolute_difference_in_changes_between_members_as_percent_of_their_mean_size": 0.0}, "ωB97M-V on a cluster against r²SCAN+rVV10": {"on_each_member's_sign": {"agree": 2, "disagree": 0}, "on_each_pair's_order": {"agree": 1, "disagree": 0}, "mean_difference": 0.02, "mean_absolute_difference_as_percent_of_the_mean_size": 1.5, "mean_absolute_difference_in_changes_between_members_as_percent_of_their_mean_size": 14.8}}}, {"quantity": "the reaction energy, in eV", "methods_and_checks": ["Plane-wave PAW DFT on slabs in VASP 6.6.1, with no zero-point terms. A learned potential proposed the structures, r²SCAN+rVV10 converged them, and any other method is a single point on those. This sort of step missed our check against measurements. Against 4 measured apparent activation energies, of silanes with silica's OH and of water with Al–CH₃, with zero-point terms added, r²SCAN+rVV10 was off by 0.27 eV on average (31% of their mean size), and too low in 2. On the same structures the error was 0.26 eV (30%) in HSE06-D3(BJ), 0.28 eV (33%) in rev-vdW-DF2, 0.48 eV (56%) in RPBE. Of 5 differences over 0.3 eV between those cases, r²SCAN+rVV10 had the right sign in 3, and was off by 0.45 eV (55%) on average. One reference was measured in supercritical CO₂, and one is our slope through two measured rates. No barrier of a metal precursor, or on a nitride, was checked. As a rough test of energies, one molecule's ligand exchanges in r²SCAN+rVV10 released this share of a whole cycle's measured heat, which includes the film's condensation: 72% for Al₂O₃. These checks, and any counts of repeated searches, are from calculations in our DFT code, another code. On our DFT code's structures for 81 cases, VASP's barriers and energies differed from that code's by a mean 0.016 eV in r²SCAN+rVV10 (1.4% of their mean size), by 0.009 eV or less in HSE06-D3(BJ) and RPBE (under 1%), and by 0.031 eV in rev-vdW-DF2 (3%). In the 38 quickest of 64 cases that were repeated whole, r²SCAN+rVV10's values differed by a median 0.013 eV (1%). But three of those searches ended with another path or site, and had values up to fourfold, or 1.5 eV, apart. RPBE has no dispersion term, so can put a state that dispersion binds, as it does a large adsorbed molecule, far too high. The methods' agreement is therefore also counted without it. A value “on a cluster” is a hybrid's on the slab, corrected to the named method on a cluster that is cut from it, and so isn't independent of that hybrid's."], "members": [{"member": "H₂O", "note": "Its own record lists a doubt.", "r²SCAN+rVV10": -0.27, "CCSD(T) on a cluster": -0.28, "HSE06-D3(BJ)": -0.23, "rev-vdW-DF2": -0.25, "RPBE": -0.32, "ωB97M-V on a cluster": -0.33}, {"member": "NH₃", "note": "In RPBE another of its products lies lower.", "r²SCAN+rVV10": 0.39, "HSE06-D3(BJ)": 0.36, "rev-vdW-DF2": 0.39, "RPBE": 0.39}], "agreement": {"margin": 0.03, "all methods but CCSD(T) on a cluster and RPBE and ωB97M-V on a cluster": {"on_each_member's_sign": {"agree": 2, "disagree": 0}, "on_each_pair's_order": {"agree": 1, "disagree": 0}}, "all methods": {"on_each_member's_sign": {"agree": 2, "disagree": 0}, "on_each_pair's_order": {"agree": 1, "disagree": 0}}, "HSE06-D3(BJ) against r²SCAN+rVV10": {"on_each_member's_sign": {"agree": 2, "disagree": 0}, "on_each_pair's_order": {"agree": 1, "disagree": 0}, "mean_difference": 0.005, "mean_absolute_difference_as_percent_of_the_mean_size": 10.6, "mean_absolute_difference_in_changes_between_members_as_percent_of_their_mean_size": 10.6}, "rev-vdW-DF2 against r²SCAN+rVV10": {"on_each_member's_sign": {"agree": 2, "disagree": 0}, "on_each_pair's_order": {"agree": 1, "disagree": 0}, "mean_difference": 0.01, "mean_absolute_difference_as_percent_of_the_mean_size": 3.0, "mean_absolute_difference_in_changes_between_members_as_percent_of_their_mean_size": 3.0}, "RPBE against r²SCAN+rVV10": {"on_each_member's_sign": {"agree": 2, "disagree": 0}, "on_each_pair's_order": {"agree": 1, "disagree": 0}, "mean_difference": -0.025, "mean_absolute_difference_as_percent_of_the_mean_size": 7.6, "mean_absolute_difference_in_changes_between_members_as_percent_of_their_mean_size": 7.6}}}]}